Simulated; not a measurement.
{"formula": "Y2RuSn2", "space_group": "C2/m", "property": "Bader charges", "method": {"name": "r²SCAN, with Bader's analysis of the density", "program": "our DFT code", "known_error": "In our tests on over 100 crystals, our DFT code's and VASP's mean charges of an element differed by 0.01 e in the median, and by about 0.3 e at most, in perchlorates, where our DFT code's match a calculation with all the electrons."}, "notes": ["Sites are numbered by element in the order of the structure's list, and are given only where an element's atoms differ by 0.05 e or more.", "A Bader charge is not an oxidation state: in a salt it's usually smaller, and in an alloy it also counts how the atoms share the space.", "Our own script averages the atoms' charges, and gives any maximum of the density on a bond between two like atoms of a non-metal or metalloid to those atoms.", "Electrons between the atoms, as in an electride, count as an atom's unless the density has a maximum there.", "The values leave out spin–orbit coupling."], "caution": "The crystal's structure or ground state is in some doubt; see the notes after the results.", "values": {"mean_charges_e": {"Y": 1.64, "Ru": -1.46, "Sn": -0.9}, "charges_of_unlike_sites_e": {"Sn1": -0.45, "Sn2": -1.35}, "mean_basin_volumes_Å3": {"Y": 17.1, "Ru": 26.3, "Sn": 30.3}}, "structure": {"cell": {"a": 10.999, "b": 4.438, "c": 10.976, "beta": 115.44}, "sites": [["Y", "4i", 0.0007, 0, 0.1691], ["Y", "4i", 0.1861, 0, 0.6268], ["Ru", "4i", 0.2804, 0, 0.1694], ["Sn", "4i", 0.3424, 0, 0.9475], ["Sn", "4i", 0.4716, 0, 0.6175]], "relaxed_in": "r²SCAN", "starting_structure": "a calculated one from the Alexandria database"}, "ground_state": {"method": "r²SCAN", "program": "our DFT code", "energy_above_hull_meV_per_atom": 15, "magnetic_order": "none"}, "notes_on_the_results": {"notes": ["The remaining notes are on the crystal's structure and ground state.", "Learned potentials relaxed some other structures of this formula and put them higher, and DFT didn't calculate them, so one may still be lower."]}, "run_times": {"this_property": ["Our DFT code, r²SCAN single point with Bader charges (10 atoms, 450 k-points): 15 s on 16 vCPUs (AMD EPYC)."]}}